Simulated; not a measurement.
{"formula": "LaPd8Ga4", "space_group": "I4/mmm", "property": "optical response and colour of a metal", "method": {"name": "r²SCAN", "program": "dft", "known_error": "In our tests on 21 metals, its reflectance near 633 nm missed the measured one by 4 percentage points in the median, but by 19 to 28 in copper, TiN and AuAl₂, and in an earlier test by 38 in VN."}, "notes": ["The spectrum is that of independent particles, without local fields or spin–orbit coupling. The free electrons' damping isn't calculated, but taken as 0.1 eV. The transitions between bands are smeared by 0.1 eV, and their lifetimes, which would smooth peaks and dips, are left out.", "A reflectance is a flat surface's at normal incidence, and the colour is that of its mirror reflection in daylight. They and ε are means over polarisations. The film is free-standing and has that mean ε, and the sunlight is AM1.5G. The sphere is far smaller than the wavelength, and a value for a range is a mean over photon energy.", "r²SCAN misplaces the f levels of La, so the transitions from or to them are unreliable.", "The lowest plasmon is taken as the first energy at which ε₁ rises through zero with an ε₂ under 2, or under 5 if that zero is sharp."], "values": {"unscreened_plasma_energy_of_free_electrons_eV": 4.37, "least_unscreened_plasma_energy_over_polarisations_eV": 4.15, "polarisation_of_plasmon_and_onset": "none, as they are those of the mean ε", "lowest_plasmon_eV": null, "interband_onset_eV": null, "reflectance_percent": {"450 nm": 54, "550 nm": 54, "633 nm": 58, "650 nm": 58}, "permittivity_at_633_nm": {"ε1": -5.0, "ε2": 19}, "interband_ε2": {"0.5 eV": 98, "0.75 eV": 50, "1 eV": 30, "1.25 eV": 26, "1.5 eV": 23, "2 eV": 18, "3 eV": 12, "5 eV": 6.4}, "plasmonic_quality_−ε1/ε2_at_633_nm": 0.27, "colour_CIELAB": {"L*": 79, "a*": 2, "b*": 1, "C*": 2}, "sunlight_absorbed_by_an_opaque_piece_percent": 37, "daylight_through_a_10_nm_film_percent": 26, "width_of_hyperbolic_range_eV": 0.0, "absorption_of_a_small_sphere_in_water_um2_per_um3": {"400 to 700 nm": 18, "700 to 1350 nm": 5.6}, "mean_interband_ε2_from_800_to_2500_nm": 40}, "structure": {"cell": {"a": 8.829, "c": 5.38}, "sites": [["La", "2a", 0, 0, 0], ["Pd", "8i", 0.3386, 0, 0], ["Pd", "8j", 0.2742, 0.5, 0], ["Ga", "8f", 0.25, 0.25, 0.25]], "relaxed_in": "r²SCAN", "starting_structure": "a calculated one from the Alexandria database"}, "ground_state": {"method": "r²SCAN", "program": "dft", "energy_above_hull_meV_per_atom": 58, "magnetic_order": "none"}, "notes_on_the_results": {"notes": ["The free electrons' plasma energy is 4.37 eV (4.5 across c and 4.1 along c). The mean ε₁ first rises through zero at 6.21 eV, but with an ε₂ of 4.0 that is too damped to count as a plasmon. With such a loss a zero counts only if its width is under a fifth of its energy, and this one's width is 3.31 eV. The mean ε has no plasmon up to 24 eV.", "The mean ε₂ of the transitions between bands is already over 1 at 0.3 eV, the lowest energy that is looked at, so no onset is given.", "At 633 nm, by axis, ε is −6.5 + 21i across c and −2.2 + 13i along c. Depending on the polarisation, it reflects 61% across c and 50% along c, a contrast of 11 points.", "The absorption of a small sphere of it in water has no strong, clear peak between 0.5 and 5 eV, but rises to 80 μm² per μm³ by 5 eV. The sphere's plasmon needs ε₁ near −3.5 and a small ε₂.", "From 6.49 eV to 8 eV, the highest that is looked at, ε₁ is negative for one polarisation and positive for another, and that is the widest of several such stretches. But to count as hyperbolic it has to be larger in size than ε₂ in both, and no such range is 0.05 eV wide. Within that stretch it comes nearest at 6.80 eV, where ε is 0.75 + 4.0i across c and −0.83 + 4.8i along c."]}, "run_times": {"this_property": ["r²SCAN single point with independent-particle optics (13 atoms, 320 k-points, 80-point k-mesh for the optics, 219 bands, k·p interpolation between the k-points): 2.3 min on 4 vCPUs (Intel Xeon)."]}}